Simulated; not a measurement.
{"property": "binding of a point defect to a dislocation", "host": "ZnS", "host_structure": "zinc-blende", "dislocation": "30° Shockley partial", "burgers_vector": "1/6⟨112⟩, 2.20 Å long", "line": "⟨110⟩", "glide_plane": "{111}", "core": "Zn core", "form": "glide set, unreconstructed", "defect": "O in place of S", "series": ["Substitutes for S, and its vacancy, at the 30° Shockley partial (Zn core) in ZnS, by defect", "O in place of S at the dislocations of ZnS, by dislocation"], "definition": "The defect's energy in the perfect crystal less that at its best place found at the core, each over the same cell without it, so that a positive value means attraction. The defect is defined by the atoms added and removed, and may take any shape. The main value has the Fermi level at the middle of each method's own gap, and on each side the charge that HSE06 makes stable there, among those found. The cores' own bands keep their filling.", "cell": "A periodic cell of 576 atoms, 15.2 Å long along the line, has two straight dislocations of opposite sign, joined by a ribbon of intrinsic stacking fault. Each lies 18 Å from the nearest other, and the cell was strained to cancel its mean stress, except along the line. The two cores are chemically unlike, and can carry opposite charges, which shifts each one's electrostatic potential. One dislocation takes the defect.", "method": "Plane-wave PAW DFT in our DFT code, at 0 K, with no vibrations or spin–orbit coupling. Every run has a cutoff of 330 eV (the middle of its fade, and below the program's default for many elements) and Gaussian smearing of 0.01 eV. r²SCAN relaxed the structures, at its own lattice. The values in HSE06 and a dielectric-dependent r²SCAN hybrid (18.4% exact exchange, which is 1/ε∞ in r²SCAN) are single points on those. Each supercell's energy follows our DFT code's search for lower electronic states, magnetic ones included. The reference is a perfect supercell of 576 atoms with the same length along the line. Forces are under 0.02 eV/Å, at the k-point (¼, ¼, ¼). Charged cells have Kumagai and Oba's correction, with r²SCAN's static permittivity (a mean of 8.5), and the two cells are aligned by the potential at the atoms farthest from the cores. A charge counts only where our own test finds its carriers bound to the defect, and not spread through the cell or along a core. A carrier that only a hybrid's own relaxation would trap is missed.", "search": "At the core the learned potential PET-MAD made 57 relaxations, from unlike sites and from random leaps. At each charge of the main search another learned potential relaxed 33 starts. DFT relaxed 19 structures: the lowest of those and some sites picked for their strain or bonding, and at other charges its own lowest and some with a bond opened. The perfect crystal was searched likewise, with 5 in DFT.", "known_errors": "This kind of calculation missed its small check against measurements. In Si, r²SCAN binds neutral O 44% and neutral B 90% more strongly than measured, and neutral Au 53% more weakly, though measurements average over sites. A weaker check of sites, mostly against images of nitride alloys, passed with 9 of 10: in eight cases in GaN, AlN and diamond (four from one experiment) r²SCAN puts the solute on the observed side of the core, as its size alone would, and in GaN it picks the dislocation that gathers more Al, but not the one that gathers more Mg. Binding energies in other hosts, and the charge levels, are unchecked. In 15 repeats, a cell with 1.8 times the atoms changed r²SCAN's binding by 0.025 eV (3%) on average, and by up to 0.08 eV (20%) for a charged dopant in GaAs. In 5, a longer line changed it by 0.016 eV (1%) on average. In 29 random cases, two searches from different seeds, one twice as wide and neither with exchanges of atoms, gave main values within 0.05 eV in 25. For a vacancy and an interstitial in SiC they differed by 0.6 and 0.7 eV (19 and 66%). In 6 cases the energy at some charge differed by over 0.1 eV, so the other charges and the levels are less sure. On 67 bindings in 14 semiconductors, r²SCAN in VASP differed by 0.024 eV (2%) on average, and at most by 0.18 eV (43%), for Cu in InP. That leaves out five in which VASP ended in another spin state, and those in which it gave no value. In 58 tests of r²SCAN, PBEsol and RPBE on small cells, these settings gave forces within 0.5% of those at 600 eV with the default cores.", "charge": {"at_the_core": 0, "in_the_perfect_crystal": 0}, "binding_energy_eV": {"r²SCAN": 0.32, "HSE06": 0.31, "dielectric-dependent r²SCAN hybrid": 0.33}, "by_charge": {"+2": {"r²SCAN at the core": "changes the other dislocation's bonds, probably by passing carriers to it", "r²SCAN in the perfect crystal": "leaves holes in a band"}, "0": {"r²SCAN at the core": "4 Zn at 1.93–2.07 Å, 0.0 μB", "r²SCAN in the perfect crystal": "4 Zn at 2.05 Å, 0.0 μB", "binding_eV": {"r²SCAN": 0.32, "HSE06": 0.31}}, "−1": {"r²SCAN at the core": "4 Zn at 2.00–2.06 Å, 1.0 μB", "r²SCAN in the perfect crystal": "4 Zn at 2.03–2.04 Å, 1.0 μB, and metastable, as freeing carriers to a band gains 0.25 eV"}, "−2": {"r²SCAN at the core": "4 Zn at 1.96–2.07 Å, 0.0 μB", "r²SCAN in the perfect crystal": "leaves electrons in a band"}}, "charge_levels": {"about": "Transitions between the charges that count, in eV above the perfect crystal's valence edge, so with no shallow, hydrogen-like ones. HSE06 has only the charges that r²SCAN makes stable in or near its gap, at the core or in the crystal. The core's are given only within the window in which the clean core stays neutral, as judged by the clean array's bands and by opening or forming a bond to trap two carriers, with like trials of one.", "r²SCAN": {"crystal's_gap": 2.71, "in_the_perfect_crystal": "none found", "window": [0.99, 1.88], "at_the_core": {"0/−2": 1.8}, "binding_eV_with_the_Fermi_level_at_the_window's_ends": [0.32]}, "HSE06": {"crystal's_gap": 3.38, "in_the_perfect_crystal": "none found", "window": [1.05, 2.42], "at_the_core": {"0/−2": 2.34}, "binding_eV_with_the_Fermi_level_at_the_window's_ends": [0.31]}}, "by_place": {"about": "r²SCAN's binding at each unlike place that it relaxed, with the charge 0 there and in the perfect crystal.", "columns": ["x from the core's middle (Å)", "y", "the clean site's volume (% over the crystal's)", "nearest atoms", "binding (eV)"], "rows": [[0.0, 2.4, -1.8, "4 Zn at 1.93–2.07 Å", 0.32], [-3.2, 2.3, -0.5, "4 Zn at 2.01–2.08 Å", 0.1], [3.3, 2.3, 0.2, "4 Zn at 2.02–2.08 Å", 0.08], [-8.8, 8.4, 0.1, "4 Zn at 2.05–2.06 Å", -0.01, "between the dislocations"], [-1.9, -0.8, 2.4, "4 Zn at 1.92–2.13 Å", -0.02], [-0.5, -4.0, 3.9, "4 Zn at 2.03–2.12 Å", -0.27]]}, "structures_in_r²SCAN": {"about": "Of the main states. Atoms are given in Å from the guest, with z along the line, and at the core y normal to {111}. The crystal's nearest neighbours are 2.33 Å apart. A Löwdin charge depends on its basis, and suits only a comparison of the two places.", "clean_core": {"period_ang": 3.81, "in_7.62_ang_of_line": {"rings_of_3_4_5_or_7_atoms": {}, "atoms_without_their_four_usual_neighbours": {"Zn bonded to 3 S": 2}}, "shortest_and_longest_bonds_ang": {"Zn–S": [2.24, 2.41]}, "least_and_greatest_bond_angle_deg": [95, 126]}, "at_the_core": {"ang_from_the_core's_middle": 2.4, "side": "the extra half-plane's (compressed)", "clean_site's_Voronoi_volume_percent_over_the_crystal's": -1.8, "clean_site's_neighbours": {"Zn": 4}, "nearest_atoms": "4 Zn at 1.93–2.07 Å", "ang_off_its_site": 0.03, "host_atoms_that_moved_over_0.3_bonds": 0, "Lowdin_charge_e": -1.25, "moment_added_to_the_cell_muB": 0.0, "atoms": ["O 0.00 0.00 0.00", "Zn 0.01 -1.93 0.00", "Zn -0.99 0.70 -1.65", "Zn 1.96 0.65 -0.19", "Zn -0.99 0.67 1.69", "S -3.15 -0.14 -1.61", "S 3.13 -0.16 1.65", "S 2.15 2.95 -0.14", "S -1.08 2.97 1.88", "S -1.08 2.99 -1.85", "S -1.82 -3.17 0.52", "S 0.01 -0.03 -3.70", "S 1.84 -3.19 -0.51", "S 0.00 -0.04 3.74", "S 3.16 -0.15 -2.08", "S -3.16 -0.13 2.11", "Zn -3.07 -2.45 -1.41", "Zn 3.08 -2.47 1.41"]}, "in_the_perfect_crystal": {"nearest_atoms": "4 Zn at 2.05 Å", "ang_off_its_site": 0.0, "host_atoms_that_moved_over_0.3_bonds": 0, "Lowdin_charge_e": -1.24, "moment_added_to_the_cell_muB": 0.0, "relaxation_volume_from_the_cell's_pressure_ang3": -19.0, "atoms": ["O 0.00 0.00 0.00", "Zn 1.93 0.68 0.00", "Zn 0.00 -2.05 0.00", "Zn -0.96 0.68 1.68", "Zn -0.96 0.68 -1.68", "S 1.07 -3.04 1.86", "S -3.22 0.00 1.86", "S 1.07 -3.04 -1.86", "S -3.22 0.00 -1.86", "S -1.07 3.04 1.86", "S 3.22 0.00 1.86", "S 3.22 0.00 -1.86", "S -1.07 3.04 -1.86", "S -2.15 -3.04 0.00", "S 2.15 3.04 0.00", "S 0.00 0.00 3.73", "S 0.00 0.00 -3.73"]}}, "run_times": ["r²SCAN relaxation of the host alone in the dipole's cell, with a search for lower electronic states, in our DFT code (576 atoms): 43 s on one H100.", "a search of a defect's sites and shapes, with the learned potential PET-MAD, 2 runs (576 atoms): 183 to 251 s each on 16 vCPUs (AMD EPYC).", "r²SCAN relaxation of the defect in the dipole's cell, with a search for lower electronic states, in our DFT code, 19 runs (576 atoms): 39 to 389 s each on one H100.", "relaxations with a learned potential, and not DFT, 8 runs (576 atoms): 4 to 14 s each on one shared H100.", "r²SCAN relaxation of the host after the guest has left, in the dipole's cell, with a search for lower electronic states, in our DFT code, 2 runs (576 atoms): 62 to 63 s each on one H100.", "HSE06 single point of the defect in the dipole's cell, with a search for lower electronic states, in our DFT code, 2 runs (576 atoms): 94 to 100 s each on one H100.", "HSE06 single point of the host alone in the dipole's cell, with a search for lower electronic states, in our DFT code (576 atoms): 93 s on one H100.", "r²SCAN relaxation of carriers that the clean core traps, in the dipole's cell, with a search for lower electronic states, in our DFT code, 6 runs (576 atoms): 62 to 359 s each on one H100.", "HSE06 single point of carriers that the clean core traps, in the dipole's cell, with a search for lower electronic states, in our DFT code, 3 runs (576 atoms): 88 to 90 s each on one H100.", "dielectric-dependent r²SCAN hybrid single point of the defect in the dipole's cell, with a search for lower electronic states, in our DFT code (576 atoms): 129 s on one H100.", "dielectric-dependent r²SCAN hybrid single point of the host alone in the dipole's cell, with a search for lower electronic states, in our DFT code (576 atoms): 127 s on one H100.", "r²SCAN relaxation of the host alone in the perfect supercell, with a search for lower electronic states, in our DFT code (576 atoms): 36 s on one H100.", "r²SCAN relaxation of the defect in the perfect supercell, with a search for lower electronic states, in our DFT code, 5 runs (576 atoms): 42 to 60 s each on one H100.", "HSE06 single point of the defect in the perfect supercell, with a search for lower electronic states, in our DFT code, 2 runs (576 atoms): 96 to 105 s each on one H100.", "HSE06 single point of the host alone in the perfect supercell, with a search for lower electronic states, in our DFT code (576 atoms): 92 s on one H100.", "dielectric-dependent r²SCAN hybrid single point of the defect in the perfect supercell, with a search for lower electronic states, in our DFT code (576 atoms): 126 s on one H100.", "dielectric-dependent r²SCAN hybrid single point of the host alone in the perfect supercell, with a search for lower electronic states, in our DFT code (576 atoms): 130 s on one H100."]}